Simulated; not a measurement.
{"material": "amorphous Hf₅₄Al₄₆ oxynitride with 44% N", "family": "amorphous high-κ oxides", "design": {"base": "Hf", "second": "Al", "second_percent": 46, "third": null, "third_percent": 0, "fourth": null, "fourth_percent": 0, "nitrogen": 44}, "nominal_atomic_percent": {"Al": 18.77, "Hf": 22.03, "N": 26.05, "O": 33.15}, "method": "One cell of this glass, which learned potentials quenched from the melt and DFT then relaxed. One cell's values scatter about the glass's. Springs kept the hot anions from pairing. So fast a quench leaves more disorder than a real glass has, and the composition may really crystallise or unmix. VASP then calculated the cells in r²SCAN+rVV10 at one k-point, without spin. A cell counts as relaxed if no force is over 0.15 eV/Å. A learned potential proposes how the ions follow a strain or a field, and directions in which it slides are pinned. That can leave one cell's modulus a fifth too high. The moduli are Voigt's averages, an upper bound. Neighbours are counted within 1.32 times the cation's usual distance to its three nearest anions, and their means are over the cations. The mean bond length averages each kind of bond's median. The formation energy is from the elements' crystals and molecules, whose runs had their own cutoff and k-meshes, with no correction. The electrons' responses are plain r²SCAN's. The spectrum is of independent electrons on a finer mesh, with the empty bands raised by HSE06's shift. Tauc's line is fitted where α is 30,000 to 200,000 per cm, and no gap is given where it ends well below the cells' lowest transitions. The index is at 633 nm, from ε∞ in a finite field, with that spectrum's dispersion.", "check_against_measurements": {"summary": "Against measurements on dense films and bulk glasses of oxides and oxynitrides, this method's mean error, and its root-mean-square error in a change, were: density 1% low and 5% (45 cases); Young's modulus 18% low and 21% (29 cases); index 1% high and 3% (34 cases); dielectric constant κ 3% low and 37% (76 cases); Tauc gap 13% low and 23% (31 cases, and 1 with no value). Over amorphous materials of all sorts, they were 1% high and 2% for 50 bond lengths, and 1% high and 13% for 53 coordination numbers. No formation energy or thermal conductivity was compared.", "properties": {"density": {"bar": "met", "least_change_taken_as_resolved": "12%"}, "Young's modulus": {"bar": "missed, with an error in a change of 21% (23% among films), against a bar of 11% and 64% for predicting no change", "least_change_taken_as_resolved": "26%"}, "refractive index": {"bar": "missed, with an error in a change of 4.1% among films, against a bar of 3.5% and 19% for predicting no change", "least_change_taken_as_resolved": "7%"}, "dielectric constant κ": {"bar": "missed, with an error in a change of 37% (45% among films), against a bar of 15% and 90% for predicting no change", "least_change_taken_as_resolved": "57%"}, "Tauc gap": {"bar": "missed, with an error in a change of 23%, against a bar of 9% and 39% for predicting no change", "least_change_taken_as_resolved": "26%"}, "mean bond length": {"bar": "missed, with an error in a change of 2.7% among films, against a bar of 2% and 22% for predicting no change", "least_change_taken_as_resolved": "4%"}, "mean coordination number": {"bar": "missed, with an error in a change of 13% (15% among films), against a bar of 10% and 69% for predicting no change", "least_change_taken_as_resolved": "17%"}}}, "atoms_in_the_cell": {"Al": 19, "Hf": 23, "N": 27, "O": 34}, "density_g_per_cm3": 7.355, "youngs_modulus_gpa": 166.363, "mean_coordination": 5.024, "mean_bond_length_angstrom": 2.023, "formation_energy_ev_per_atom": -2.57, "static_dielectric_constant": 16.515, "refractive_index": 2.214, "tauc_gap_ev": 3.708, "bulk_modulus_gpa": 144.295, "shear_modulus_gpa": 63.602, "electronic_dielectric_constant": 4.673, "hse06_gap_between_levels_at_gamma_ev": 3.718, "failures": [], "structure_from_the_learned_potential": {"cubic_cell_side_angstrom": 10.789, "positions_angstrom": {"Al": [[5.775, 6.891, 5.583], [0.601, 10.178, 0.148], [4.592, 2.892, 1.887], [3.26, 5.462, 6.415], [8.442, 10.781, 8.369], [8.861, 6.439, 6.871], [9.1, 8.217, 9.569], [6.622, 0.747, 2.962], [1.37, 1.899, 3.877], [6.865, 10.468, 10.771], [7.437, 3.569, 2.429], [0.339, 10.392, 3.106], [6.226, 8.878, 2.674], [2.72, 4.524, 3.805], [1.849, 5.971, 0.593], [10.394, 9.445, 6.759], [8.705, 2.945, 7.269], [9.027, 2.016, 4.442], [0.436, 1.395, 8.612]], "Hf": [[10.027, 8.055, 1.81], [7.563, 9.181, 5.408], [6.487, 4.008, 5.691], [3.465, 0.203, 1.49], [9.75, 5.077, 10.71], [4.254, 0.187, 4.759], [3.088, 8.786, 6.745], [6.545, 2.809, 9.919], [7.734, 6.464, 3.483], [6.057, 8.8, 8.429], [6.194, 1.189, 7.006], [3.315, 2.455, 6.741], [1.414, 2.569, 1.005], [6.706, 6.037, 9.876], [0.91, 7.638, 8.779], [3.543, 3.516, 9.547], [10.406, 4.569, 2.817], [3.427, 0.069, 8.978], [9.328, 1.336, 1.074], [0.673, 7.256, 4.707], [3.662, 7.641, 3.276], [3.761, 8.218, 0.096], [0.69, 4.613, 7.512]], "N": [[7.166, 10.149, 7.182], [10.183, 3.279, 1.088], [9.728, 7.986, 7.801], [4.218, 0.114, 6.833], [3.596, 2.082, 0.477], [8.003, 8.161, 2.499], [2.736, 4.309, 7.874], [0.164, 6.069, 1.277], [5.623, 7.289, 3.729], [0.72, 8.589, 3.147], [8.059, 1.867, 2.846], [7.822, 2.13, 5.885], [1.415, 3.504, 2.96], [4.365, 9.145, 1.95], [10.069, 10.293, 1.598], [0.213, 1.16, 10.421], [5.074, 2.357, 8.424], [10.728, 8.514, 10.424], [5.058, 5.336, 6.17], [1.768, 0.755, 2.43], [7.899, 9.56, 9.639], [2.542, 10.008, 10.746], [2.439, 6.288, 4.374], [2.242, 1.678, 8.384], [7.68, 7.032, 5.533], [0.093, 5.6, 9.093], [6.249, 10.3, 4.27]], "O": [[2.382, 6.974, 10.016], [5.232, 4.593, 9.948], [7.041, 6.977, 8.225], [3.381, 9.204, 4.701], [6.199, 3.214, 1.209], [4.12, 4.16, 2.9], [10.416, 2.863, 7.768], [5.223, 8.251, 6.549], [1.052, 8.801, 5.959], [2.556, 1.413, 5.08], [6.652, 10.353, 1.664], [10.558, 5.893, 6.246], [1.797, 9.558, 8.166], [3.181, 6.742, 1.505], [5.676, 7.668, 10.407], [4.874, 1.346, 2.861], [9.849, 6.435, 3.676], [10.132, 0.151, 7.795], [5.382, 10.555, 9.818], [2.413, 6.896, 7.162], [10.594, 1.054, 4.187], [8.382, 4.996, 1.96], [7.843, 1.78, 8.434], [6.825, 4.445, 3.84], [8.516, 6.77, 10.524], [7.889, 4.262, 9.843], [8.141, 4.63, 7.007], [5.146, 2.351, 5.607], [2.541, 3.964, 5.503], [4.029, 8.761, 8.72], [9.41, 9.678, 5.315], [9.697, 3.626, 4.394], [2.134, 4.278, 0.105], [7.618, 1.299, 0.039]]}}, "structure_relaxed_by_dft": {"cubic_cell_side_angstrom": 10.775, "positions_angstrom": {"Al": [[5.771, 6.856, 5.567], [0.601, 10.172, 0.138], [4.583, 2.897, 1.914], [3.35, 5.395, 6.624], [8.434, 10.767, 8.371], [8.811, 6.447, 6.89], [9.084, 8.209, 9.559], [6.608, 0.763, 2.966], [1.37, 1.884, 3.883], [6.837, 10.442, 10.768], [7.435, 3.586, 2.411], [0.319, 10.403, 3.087], [6.197, 8.869, 2.669], [2.705, 4.535, 3.834], [1.866, 5.959, 0.576], [10.375, 9.437, 6.749], [8.701, 2.927, 7.268], [9.012, 2.04, 4.434], [0.443, 1.41, 8.601]], "Hf": [[10.003, 8.044, 1.794], [7.512, 9.156, 5.407], [6.516, 3.981, 5.666], [3.467, 0.181, 1.497], [9.759, 5.06, 10.683], [4.243, 0.208, 4.752], [3.1, 8.771, 6.721], [6.549, 2.803, 9.913], [7.716, 6.451, 3.453], [6.063, 8.753, 8.43], [6.182, 1.18, 7.008], [3.306, 2.45, 6.757], [1.418, 2.555, 1.026], [6.74, 6.012, 9.865], [0.895, 7.639, 8.757], [3.563, 3.492, 9.579], [10.434, 4.598, 2.823], [3.408, 0.034, 8.965], [9.301, 1.337, 1.066], [0.629, 7.288, 4.686], [3.633, 7.623, 3.24], [3.766, 8.19, 0.057], [0.672, 4.623, 7.426]], "N": [[7.155, 10.123, 7.19], [10.188, 3.284, 1.12], [9.699, 7.994, 7.793], [4.203, 0.102, 6.821], [3.589, 2.073, 0.515], [7.946, 8.147, 2.445], [2.696, 4.269, 7.948], [0.181, 6.074, 1.254], [5.6, 7.29, 3.737], [0.699, 8.619, 3.129], [8.046, 1.886, 2.839], [7.806, 2.126, 5.872], [1.422, 3.481, 2.985], [4.378, 9.105, 1.914], [10.043, 10.297, 1.578], [0.212, 1.179, 10.411], [5.079, 2.333, 8.432], [10.714, 8.509, 10.399], [5.098, 5.301, 6.214], [1.774, 0.74, 2.45], [7.883, 9.545, 9.64], [2.53, 9.985, 10.743], [2.289, 6.302, 4.162], [2.256, 1.655, 8.392], [7.665, 7.009, 5.513], [0.078, 5.583, 9.026], [6.226, 10.297, 4.268]], "O": [[2.365, 6.953, 9.967], [5.253, 4.579, 9.926], [7.103, 6.947, 8.206], [3.393, 9.193, 4.687], [6.186, 3.212, 1.211], [4.116, 4.156, 2.944], [10.421, 2.862, 7.729], [5.249, 8.228, 6.537], [1.068, 8.812, 5.973], [2.547, 1.46, 5.099], [6.625, 10.357, 1.677], [10.512, 5.941, 6.208], [1.811, 9.519, 8.168], [3.216, 6.726, 1.448], [5.684, 7.626, 10.357], [4.864, 1.355, 2.878], [9.815, 6.487, 3.609], [10.122, 0.149, 7.79], [5.346, 10.486, 9.832], [2.443, 6.86, 7.089], [10.565, 1.07, 4.18], [8.374, 5.009, 1.925], [7.84, 1.773, 8.423], [6.806, 4.457, 3.818], [8.53, 6.759, 10.513], [7.917, 4.24, 9.837], [8.14, 4.609, 7.003], [5.141, 2.334, 5.614], [2.545, 4.068, 5.566], [4.03, 8.715, 8.692], [9.375, 9.623, 5.31], [9.641, 3.669, 4.379], [2.135, 4.259, 0.121], [7.593, 1.285, 0.036]]}}, "run_times": ["melt and quench on the learned potential PET-MAD-S 1.6 (with VASP's single points, to correct its pressure), 6 runs (98 to 103 atoms): 5,519 to 7,596 s each on 4 vCPUs (AMD EPYC).", "r²SCAN+rVV10 relaxation in VASP, 6 runs (98 to 103 atoms): 243 to 568 s each on 16 vCPUs (AMD EPYC, Intel Xeon).", "r²SCAN response to a field in VASP, 4 runs (98 to 103 atoms): 1,656 to 1,847 s each on 16 vCPUs (AMD EPYC).", "r²SCAN+rVV10 force constants in VASP, 4 runs (98 to 103 atoms): 664 to 1,058 s each on 16 vCPUs (AMD EPYC).", "r²SCAN+rVV10 elastic constants in VASP, 6 runs (98 to 103 atoms): 744 to 1,427 s each on 16 vCPUs (AMD EPYC, Intel Xeon).", "HSE06 levels in VASP, 4 runs (98 to 103 atoms): 150 to 257 s each on 16 vCPUs (AMD EPYC, Intel Xeon).", "r²SCAN optical spectrum in VASP, 4 runs (98 to 103 atoms): 389 to 774 s each on 16 vCPUs (AMD EPYC, Intel Xeon)."]}